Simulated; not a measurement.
{"formula": "TaNbO5", "space_group": "Cc", "property": "band gap", "method": {"name": "HSE06, without phonons or spin–orbit coupling, but for the values that name the coupling", "program": "dft"}, "notes": ["The change that spin–orbit coupling makes to the gap is from HSE06 made self-consistent with it.", "The remaining notes are on the crystal's structure and ground state.", "Another structure of this formula, one from our own calculations in space group P-1, lies 47 meV per atom below the crystal."], "structure": {"cell": {"a": 8.301, "b": 6.425, "c": 7.726, "beta": 117.77}, "sites": [["Ta", "4a", 0, 0.0145, 0], ["Nb", "4a", 0.0032, 0.4426, 0.3179], ["O", "4a", 0.0026, 0.0965, 0.2367], ["O", "4a", 0.0305, 0.2961, 0.9322], ["O", "4a", 0.2405, 0.4505, 0.3386], ["O", "4a", 0.2679, 0.0347, 0.6163], ["O", "4a", 0.4852, 0.2049, 0.0181]], "relaxed_in": "r²SCAN", "starting_structure": "a calculated one from the Alexandria database"}, "values": {"band_gap_eV": 4.31, "gap_type": "direct", "valence_top_at": "Γ", "conduction_bottom_at": "Γ", "least_direct_gap_eV": 4.31, "band_gap_with_spin_orbit_eV": 4.31, "least_direct_gap_with_spin_orbit_eV": 4.31}, "ground_state": {"method": "r²SCAN", "program": "dft", "energy_above_hull_meV_per_atom": 50, "band_gap_eV": 3.31, "band_gap_with_spin_orbit_eV": 3.31, "magnetic_order": "none"}, "notes_on_the_results": {"on_the_method": {"known_error": "In our tests on 35 oxides of early transition metals to which it gave over 4 eV, HSE06's gap was always wider than the measured one, mostly an edge of absorption, by 1.0 eV on average."}}, "run_times": {"this_property": ["HSE06 single point with band energies (14 atoms, 32 k-points, bands at 3 k-points): 29 s on 16 vCPUs (AMD EPYC).", "HSE06 single point (14 atoms, 30 k-points): 12 s on 16 vCPUs (AMD EPYC).", "HSE06+SOC single point (14 atoms, 30 k-points): 1.7 min on 16 vCPUs (AMD EPYC).", "Together these used 38 vCPU-minutes."]}}